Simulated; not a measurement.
{"series": "Decomposition of MOCl in the gas", "what_changes": "the metal M", "about": "These values are gathered from the members' own records, and the series may have further members that aren't given here. A pair of members is compared in the methods that have both. The methods disagree on it if two put it in opposite orders, each by more than any stated margin, and it's otherwise too close to tell if one is within that margin. Signs are counted likewise. A percentage is null where the mean size is within the margin. Agreement between methods doesn't show that they're right.", "quantities": [{"quantity": "log10 of the forward rate per second of the first step of decomposition, or of a ceiling on it, at 300 °C", "methods_and_checks": ["Single points in Gaussian bases in the DFT code, on PBE0-D3(BJ) structures, for the single steps that a search with the learned potential OrbMol-v2 found likeliest. Saddles have transition-state theory's rates, and bonds that break without one a ceiling, from rejoining at every collision. The rates are for 10 Pa of the vapour in 100 Pa of N2, and are forward ones alone, so less is lost where the products rejoin. Surfaces, chains and routes of several steps aren't counted, and can be far faster. Against 5 measured rates of silanes' and aluminium alkyls' eliminations at high pressure, the rates were off by a mean factor of 18.1 in ωB97M-V, 19.8 in PBE0-D3(BJ) and 86.0 in r²SCAN-D4. As free-energy barriers, in ωB97M-V, 8 differences between them of over 0.2 eV (0.68 on average) were 29% off, and 100% had the right sign. So ωB97M-V missed our pass mark (tenfold, with differences under 50% off and 85% right in sign). No transition metal's rate was checked, nor the slowing at low pressure."], "members": [{"member": "MoOCl", "note": "In ωB97M-V at 300 °C the fastest is MoOCl → MoO + Cl, which has only a ceiling. It's for single molecules, with no oligomer counted.", "ωB97M-V": -32.3, "PBE0-D3(BJ)": -31.7, "r²SCAN-D4": -32.1, "ωB97M(2)": -32.7, "CCSD(T)": -31.9}, {"member": "WOCl", "note": "In ωB97M-V at 300 °C the fastest is WOCl → WO + Cl, which has only a ceiling. It's for single molecules, with no oligomer counted. Its own record has doubts.", "ωB97M-V": -29.7, "PBE0-D3(BJ)": -32.1, "r²SCAN-D4": -34.3, "ωB97M(2)": -30.1, "CCSD(T)": -28.6}], "agreement": {"margin": 0.5, "all methods": {"on_each_member's_sign": {"agree": 2, "disagree": 0}, "on_each_pair's_order": {"agree": 0, "disagree": 1}}, "PBE0-D3(BJ) against ωB97M-V": {"on_each_member's_sign": {"agree": 2, "disagree": 0}, "on_each_pair's_order": {"agree": 0, "disagree": 0, "too_close_to_tell": 1}, "mean_difference": -0.9, "mean_absolute_difference_as_percent_of_the_mean_size": 4.8, "mean_absolute_difference_in_changes_between_members_as_percent_of_their_mean_size": 115.4}, "r²SCAN-D4 against ωB97M-V": {"on_each_member's_sign": {"agree": 2, "disagree": 0}, "on_each_pair's_order": {"agree": 0, "disagree": 1}, "mean_difference": -2.2, "mean_absolute_difference_as_percent_of_the_mean_size": 7.7, "mean_absolute_difference_in_changes_between_members_as_percent_of_their_mean_size": 184.6}, "ωB97M(2) against ωB97M-V": {"on_each_member's_sign": {"agree": 2, "disagree": 0}, "on_each_pair's_order": {"agree": 1, "disagree": 0}, "mean_difference": -0.4, "mean_absolute_difference_as_percent_of_the_mean_size": 1.3, "mean_absolute_difference_in_changes_between_members_as_percent_of_their_mean_size": 0.0}, "CCSD(T) against ωB97M-V": {"on_each_member's_sign": {"agree": 2, "disagree": 0}, "on_each_pair's_order": {"agree": 1, "disagree": 0}, "mean_difference": 0.75, "mean_absolute_difference_as_percent_of_the_mean_size": 2.4, "mean_absolute_difference_in_changes_between_members_as_percent_of_their_mean_size": 26.9}}}]}